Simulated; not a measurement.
{"material": "amorphous SiO₂/largely crystalline HfO₂ with an oxide layer of 75% P and 25% Ga", "family": "dipole layers between amorphous silica and largely crystalline hafnia", "design": {"dopant": "P", "codopant": "Ga", "share": 25}, "added_cations_1e14_per_cm2": {"Ga": 1.81, "P": 5.44}, "method": "Learned potentials made this structure. NEP89 quenched the two films, and PET-MAD relaxed them, and then, with every mass set to 25 u, melted the middle of the stack at 5000 K, held it at 3200 K for 4.5 ps, cooled it to 1400 K in 9 ps and then to 100 K, and relaxed it. r²SCAN at 500 eV (PAW, Γ point, dipole correction) then relaxed it for up to 12 steps, towards 0.12 eV/Å. Atoms tagged 0 stayed where the potentials put them, and those tagged 2 moved as one body. The undoped stacks' and crystalline oxides' values were calculated beforehand in the DFT code, with the same PAW files. A threshold shift is the vacuum step of a blank, which is the same stack with a layer of HfO₂, less this stack's. In trials with P alone, no chain of bonds joined the silica to the hafnia in 3 of 16 cells. The shift of such a cell is that of two separate faces with the oxide between them, and not of a bonded gate stack.", "check_against_measurements": "This method missed its check: for six elements, differences between mean shifts were 0.32 V off, where 0.25 was allowed and predicting no change gives 0.44. That supports a large change's direction, and not its size. The other quantities are unchecked. No measured shift was compared for Ga. No measured shift was compared for P.", "limits": "There is no silicon channel, gate metal or fixed charge, and the layer was put at the interface by hand. The potentials have no explicit long-range electrostatics. PET-MAD's energies favour large dipoles more than r²SCAN's do, so it probably exaggerates differences between layers. The slab's free faces can set its gap. The melt's height is fixed by an assumed volume for each oxide, which the added thickness mostly repeats.", "note": "This is one small glass. Its step scatters from glass to glass by 0.6 to 1.2 V, depending on the layer, so only the mean of many is a prediction. A state's shares are as the DFT code divides it among the atoms, and another division would give other shares.", "zero_of_the_shifts": "The blank only adds HfO₂ to HfO₂, which should shift nothing, yet its vacuum step lies 0.26 ± 0.05 V from that of the stack with no layer, for an unknown cause. So the zero of these shifts is unsure by about that much, and those from the blank were mostly more negative than the measured ones.", "threshold_shift_of_all_cells_V": {"mean": -0.287, "standard_error": 0.1, "cells": 124, "mean_from_the_stack_with_no_layer": -0.021}, "r2SCAN": {"vacuum_step_hafnia_less_silica_eV": -1.392, "slab_gap_eV": 3.895, "highest_filled_state_shares": {"Si": 0.01, "O": 0.94, "Hf": 0.01, "P": 0.05, "Ga": 0.0}, "lowest_empty_state_shares": {"Si": 0.0, "O": 0.41, "Hf": 0.54, "P": 0.01, "Ga": 0.04}, "threshold_shift_V": 0.126, "largest_force_left_eV_per_angstrom": 0.111, "dopants": {"Ga": {"effective_coordination_number": 3.88, "oxygen_bond_angstrom": 1.877, "share_of_its_oxygens_on_Si": 0.0, "share_of_its_oxygens_on_Hf": 0.75}, "P": {"effective_coordination_number": 3.93, "oxygen_bond_angstrom": 1.539, "share_of_its_oxygens_on_Si": 0.08, "share_of_its_oxygens_on_Hf": 0.79}}, "Si_O_Si_bridges": 47, "oxygens_on_one_Si": 2, "O_O_bonds": 0}, "structure_from_the_learned_potentials": {"cell_angstrom": [10.5, 10.5, 30.0], "elements": "Si O Si O O O O O O Si O O Si O O O Si O O O Si O O O Si O O O O O Si O Si Si Si Si Si Si O O O O O Si Si O O O Si O O Si O Si Si O O Si O Si O O O O Si O O O O O Si O O O O Hf O O O O Hf O O Hf O Hf Hf O O O O O Hf O Hf O Hf O Hf Hf Hf O Hf O Hf O Hf O Hf O O Hf O O Hf O Hf O O O O O O Hf Hf Hf Hf O O O O Hf O O O O O O O O O Hf O O O O O O O O O P O P P O O O P O Ga O P O Ga O O O P O", "tags": "11010110011110111000000011111010111100011100100100101001100110111001000112222112122212121111211211121212221122211211221112111221122222221111221211111111111111111111111111", "positions_angstrom": [[9.033, 4.506, 12.529], [8.56, 1.629, 12.997], [9.562, 9.841, 6.541], [10.065, 8.333, 11.941], [8.583, 8.67, 5.932], [10.251, 3.756, 11.768], [1.934, 1.973, 12.083], [3.155, 3.699, 8.096], [9.185, 4.072, 5.836], [3.43, 5.528, 11.533], [2.563, 0.376, 10.01], [0.263, 0.223, 11.253], [7.763, 8.287, 9.696], [2.905, 9.26, 7.828], [3.632, 8.537, 10.274], [5.868, 3.544, 9.958], [2.548, 9.358, 9.396], [1.441, 1.63, 7.531], [7.373, 2.01, 6.015], [2.531, 6.176, 7.546], [7.741, 3.559, 6.467], [5.068, 5.57, 7.825], [2.299, 7.861, 5.605], [6.284, 1.317, 8.287], [1.852, 0.482, 11.495], [1.317, 3.072, 9.835], [8.973, 9.372, 9.804], [4.916, 4.986, 11.977], [6.683, 0.067, 12.343], [8.574, 0.166, 7.557], [6.387, 9.022, 12.09], [7.752, 3.458, 8.122], [3.498, 8.487, 11.9], [6.912, 2.535, 9.204], [6.084, 3.963, 11.533], [7.256, 1.515, 12.036], [7.122, 0.737, 7.03], [2.515, 6.272, 5.928], [0.587, 4.054, 7.551], [2.5, 9.718, 12.339], [6.08, 2.585, 12.401], [3.449, 5.641, 9.924], [2.121, 0.061, 5.627], [1.067, 1.28, 5.962], [8.796, 7.346, 12.06], [4.037, 5.784, 5.451], [10.129, 0.573, 5.628], [1.07, 8.739, 9.745], [3.575, 5.255, 8.38], [0.416, 9.106, 7.052], [7.613, 4.503, 11.729], [7.108, 8.424, 6.631], [9.332, 6.054, 12.825], [5.492, 5.781, 6.265], [1.964, 9.177, 6.502], [6.455, 8.81, 10.48], [4.92, 8.688, 12.637], [1.657, 3.068, 8.268], [7.347, 8.009, 8.191], [1.284, 3.323, 11.435], [8.316, 6.993, 10.522], [6.373, 9.893, 6.472], [3.075, 6.948, 12.243], [2.257, 4.509, 11.95], [10.341, 9.287, 10.661], [0.985, 2.749, 5.253], [1.237, 5.369, 5.38], [7.681, 1.801, 10.467], [6.233, 7.219, 5.999], [6.572, 4.59, 5.939], [0.334, 4.105, 5.95], [7.516, 8.065, 12.777], [0.736, 2.037, 21.135], [2.371, 8.171, 22.926], [0.608, 3.238, 24.741], [4.12, 7.058, 23.213], [5.866, 5.651, 22.727], [0.56, 9.458, 21.301], [9.36, 8.287, 19.492], [7.624, 0.431, 24.678], [5.289, 9.671, 17.13], [4.116, 3.242, 24.74], [0.614, 0.429, 24.684], [4.114, 1.807, 23.215], [9.778, 0.619, 19.47], [0.62, 7.055, 23.22], [9.533, 2.734, 20.264], [7.612, 3.24, 24.737], [7.857, 1.536, 21.073], [5.849, 0.516, 15.891], [7.115, 9.584, 20.654], [9.676, 5.949, 18.205], [9.362, 4.39, 24.314], [8.088, 10.219, 17.363], [5.881, 0.847, 20.517], [2.358, 0.394, 22.73], [9.152, 9.803, 20.889], [0.733, 7.618, 17.205], [7.168, 1.473, 16.957], [2.362, 4.39, 24.315], [2.436, 9.568, 20.863], [5.864, 2.922, 22.92], [9.319, 6.114, 20.388], [4.112, 5.681, 24.681], [0.61, 1.804, 23.212], [4.126, 8.49, 24.741], [5.549, 6.249, 17.436], [10.452, 4.44, 20.241], [5.865, 4.391, 24.309], [7.62, 8.49, 24.739], [5.87, 8.174, 22.918], [5.809, 8.026, 20.557], [2.402, 8.046, 19.489], [9.363, 5.65, 22.734], [2.36, 6.101, 20.514], [3.376, 9.587, 17.046], [9.373, 9.643, 24.31], [9.373, 8.172, 22.926], [2.99, 4.288, 20.356], [0.563, 6.801, 21.132], [7.566, 6.995, 21.08], [0.625, 8.487, 24.747], [3.962, 1.603, 21.06], [2.49, 2.495, 20.063], [9.281, 8.733, 17.536], [7.615, 1.806, 23.208], [5.873, 9.64, 24.31], [7.993, 4.273, 20.561], [3.521, 2.33, 18.244], [5.867, 0.398, 22.727], [7.611, 5.683, 24.686], [7.62, 7.057, 23.214], [4.116, 0.431, 24.683], [2.361, 2.918, 22.929], [9.368, 0.397, 22.723], [2.356, 5.646, 22.731], [6.653, 5.109, 18.71], [4.534, 9.618, 20.725], [4.108, 6.959, 21.127], [6.854, 5.952, 15.785], [0.614, 5.679, 24.691], [2.371, 9.64, 24.315], [6.062, 8.202, 15.852], [9.362, 2.925, 22.921], [5.668, 2.959, 16.956], [8.703, 7.943, 15.504], [3.348, 3.539, 16.022], [0.15, 1.989, 14.391], [5.884, 0.509, 18.561], [1.721, 5.696, 18.458], [1.894, 0.352, 19.356], [4.233, 3.266, 17.29], [5.874, 2.975, 19.9], [7.388, 7.386, 15.995], [9.236, 2.31, 14.267], [0.825, 5.289, 16.265], [4.229, 4.722, 17.895], [8.359, 2.009, 15.496], [0.582, 0.724, 18.572], [8.01, 2.897, 18.576], [2.68, 5.175, 16.485], [0.374, 10.25, 17.449], [7.025, 3.811, 19.427], [3.557, 6.781, 16.646], [2.571, 8.124, 17.641], [5.299, 7.851, 18.602], [8.892, 3.836, 14.003], [0.676, 2.254, 18.481], [0.524, 6.08, 17.554], [7.591, 7.43, 17.559]]}, "structure_after_r2SCAN": {"cell_angstrom": [10.5, 10.5, 30.0], "elements": "Si O Si O O O O O O Si O O Si O O O Si O O O Si O O O Si O O O O O Si O Si Si Si Si Si Si O O O O O Si Si O O O Si O O Si O Si Si O O Si O Si O O O O Si O O O O O Si O O O O Hf O O O O Hf O O Hf O Hf Hf O O O O O Hf O Hf O Hf O Hf Hf Hf O Hf O Hf O Hf O Hf O O Hf O O Hf O Hf O O O O O O Hf Hf Hf Hf O O O O Hf O O O O O O O O O Hf O O O O O O O O O P O P P O O O P O Ga O P O Ga O O O P O", "tags": "11010110011110111000000011111010111100011100100100101001100110111001000112222112122212121111211211121212221122211211221112111221122222221111221211111111111111111111111111", "positions_angstrom": [[9.048, 4.408, 12.599], [8.617, 1.63, 12.898], [9.562, 9.841, 6.541], [10.147, 8.178, 11.898], [8.583, 8.67, 5.932], [10.291, 3.702, 11.837], [1.929, 1.927, 12.096], [3.155, 3.699, 8.096], [9.185, 4.072, 5.836], [3.464, 5.495, 11.528], [2.589, 0.351, 10.02], [0.317, 0.1, 11.284], [7.828, 8.237, 9.685], [2.905, 9.26, 7.828], [3.749, 8.553, 10.263], [5.89, 3.531, 9.97], [2.622, 9.335, 9.404], [1.441, 1.63, 7.531], [7.373, 2.01, 6.015], [2.531, 6.176, 7.546], [7.741, 3.559, 6.467], [5.068, 5.57, 7.825], [2.299, 7.861, 5.605], [6.284, 1.317, 8.287], [1.893, 0.431, 11.511], [1.314, 3.053, 9.838], [9.094, 9.252, 9.749], [4.941, 4.947, 11.991], [6.742, 0.022, 12.395], [8.574, 0.166, 7.557], [6.474, 8.982, 12.098], [7.752, 3.458, 8.122], [3.587, 8.459, 11.886], [6.919, 2.525, 9.199], [6.103, 3.912, 11.553], [7.272, 1.466, 12.006], [7.122, 0.737, 7.03], [2.515, 6.272, 5.928], [0.587, 4.054, 7.551], [2.6, 9.691, 12.346], [6.079, 2.514, 12.39], [3.474, 5.63, 9.925], [2.121, 0.061, 5.627], [1.067, 1.28, 5.962], [8.84, 7.244, 12.046], [4.037, 5.784, 5.451], [10.129, 0.573, 5.628], [1.184, 8.65, 9.767], [3.575, 5.255, 8.38], [0.416, 9.106, 7.052], [7.638, 4.417, 11.776], [7.108, 8.424, 6.631], [9.331, 5.965, 12.868], [5.492, 5.781, 6.265], [1.964, 9.177, 6.502], [6.566, 8.827, 10.49], [5.01, 8.609, 12.628], [1.657, 3.068, 8.268], [7.347, 8.009, 8.191], [1.308, 3.286, 11.44], [8.323, 6.915, 10.513], [6.373, 9.893, 6.472], [3.118, 6.93, 12.204], [2.294, 4.47, 11.939], [10.428, 9.169, 10.652], [0.985, 2.749, 5.253], [1.237, 5.369, 5.38], [7.682, 1.754, 10.44], [6.233, 7.219, 5.999], [6.572, 4.59, 5.939], [0.334, 4.105, 5.95], [7.601, 8.02, 12.77], [0.509, 1.496, 21.037], [2.154, 7.63, 22.82], [0.391, 2.697, 24.635], [3.903, 6.517, 23.106], [5.649, 5.11, 22.621], [0.365, 8.898, 21.212], [9.161, 7.781, 19.359], [7.407, -0.11, 24.572], [5.086, 9.136, 17.022], [3.899, 2.701, 24.633], [0.398, -0.112, 24.578], [3.897, 1.266, 23.108], [9.568, 0.068, 19.369], [0.403, 6.514, 23.113], [9.304, 2.189, 20.151], [7.395, 2.7, 24.631], [7.634, 1.003, 20.965], [5.679, -0.046, 15.759], [6.906, 9.046, 20.544], [9.46, 5.406, 18.117], [9.145, 3.85, 24.208], [7.95, 9.78, 17.208], [5.672, 0.303, 20.394], [2.141, -0.146, 22.623], [8.958, 9.239, 20.783], [0.517, 7.104, 17.13], [6.962, 0.986, 16.781], [2.145, 3.849, 24.208], [2.232, 9.099, 20.746], [5.647, 2.381, 22.813], [9.106, 5.561, 20.276], [3.896, 5.141, 24.574], [0.393, 1.263, 23.106], [3.909, 7.949, 24.635], [5.318, 5.718, 17.324], [10.237, 3.887, 20.145], [5.648, 3.851, 24.202], [7.403, 7.95, 24.633], [5.654, 7.634, 22.811], [5.601, 7.485, 20.452], [2.201, 7.528, 19.397], [9.146, 5.11, 22.627], [2.149, 5.584, 20.419], [3.175, 9.066, 16.97], [9.156, 9.102, 24.204], [9.156, 7.631, 22.819], [2.794, 3.777, 20.246], [0.338, 6.256, 21.018], [7.37, 6.47, 20.973], [0.408, 7.946, 24.64], [3.72, 1.045, 20.941], [2.262, 1.992, 19.982], [9.096, 8.258, 17.407], [7.398, 1.266, 23.102], [5.656, 9.099, 24.203], [7.763, 3.732, 20.44], [3.266, 1.813, 18.158], [5.65, -0.143, 22.621], [7.394, 5.142, 24.58], [7.403, 6.517, 23.107], [3.9, -0.11, 24.576], [2.144, 2.378, 22.823], [9.152, -0.144, 22.616], [2.139, 5.105, 22.625], [6.412, 4.563, 18.593], [4.331, 9.07, 20.621], [3.905, 6.416, 21.025], [6.704, 5.404, 15.734], [0.397, 5.138, 24.585], [2.154, 9.099, 24.208], [5.862, 7.625, 15.787], [9.145, 2.384, 22.814], [5.401, 2.391, 16.843], [8.508, 7.413, 15.44], [3.09, 3.01, 15.934], [0.009, 1.792, 14.573], [5.698, -0.038, 18.435], [1.499, 5.167, 18.358], [1.67, -0.151, 19.242], [3.98, 2.731, 17.191], [5.646, 2.428, 19.787], [7.209, 6.842, 15.954], [9.133, 2.174, 14.298], [0.586, 4.79, 16.165], [4.0, 4.19, 17.788], [8.086, 1.78, 15.36], [0.359, 0.219, 18.463], [7.771, 2.359, 18.451], [2.432, 4.649, 16.415], [0.184, 9.764, 17.323], [6.795, 3.268, 19.308], [3.336, 6.25, 16.551], [2.364, 7.6, 17.547], [5.074, 7.301, 18.501], [8.889, 3.728, 14.074], [0.418, 1.748, 18.388], [0.299, 5.565, 17.459], [7.396, 6.938, 17.508]]}, "run_times": ["melt and quench of 2 cells with the learned potential PET-MAD, 64 runs (170 atoms): 2,056 to 5,456 s each on 4 vCPUs (AMD EPYC, Intel Xeon).", "r²SCAN relaxation, 127 runs (170 atoms): 117 to 1,226 s each on 16 vCPUs (AMD EPYC, Intel Xeon).", "HSE06 single point, 4 runs (170 atoms): 515 to 1,251 s each on 16 vCPUs (AMD EPYC, Intel Xeon)."]}